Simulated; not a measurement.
{"formula": "K3Sc3TcO8", "space_group": "R-3m", "property": "effective masses", "method": {"name": "r²SCAN without spin–orbit coupling or phonons, as the bare bands' conductivity masses, averaged over each edge's carriers at 300 K", "program": "The DFT code and BoltzTraP2 26.3.1"}, "notes": ["A carrier's mass is the harmonic mean over directions.", "The distance to the next band is the least at one k-point, among the states within 0.1 eV of the edge.", "The masses are averaged over magnetic domains.", "The moments are held in their order, which a real crystal may have lost at 300 K. Another order, even of nearly the same energy, can halve or double a heavy mass.", "The remaining notes are on the crystal's structure and ground state.", "r²SCAN can choose the wrong magnetic order, or give one to a crystal that really has none."], "caution": "Some of these results are doubtful; see the notes after them.", "structure": {"cell": {"a": 6.327, "c": 18.515}, "sites": [["K", "9d", 0.5, 0, 0.5], ["Sc", "9e", 0.5, 0, 0], ["Tc", "3a", 0, 0, 0], ["O", "6c", 0, 0, 0.2757], ["O", "18h", 0.1606, 0.8394, 0.057]], "relaxed_in": "r²SCAN", "starting_structure": "a calculated one from the Alexandria database"}, "values": {"electron_mass_mₑ": 4.3, "electron_masses_by_direction_mₑ": {"in the ab plane": 3.7, "along c": 6.0}, "electron_density_of_states_mass_mₑ": 4.7, "effective_density_of_conduction_states_at_300_K_per_cm3": 2.5e+20, "distance_to_the_next_conduction_band_of_its_spin_eV": 0.1, "hole_mass_mₑ": 3.5, "hole_masses_by_direction_mₑ": {"in the ab plane": 2.7, "along c": 9.0}, "hole_density_of_states_mass_mₑ": 4.7, "effective_density_of_valence_states_at_300_K_per_cm3": 2.6e+20, "distance_to_the_next_valence_band_of_its_spin_eV": 0.09}, "ground_state": {"method": "r²SCAN", "program": "dft", "energy_above_hull_meV_per_atom": 0, "magnetic_order": "antiferromagnetic"}, "notes_on_the_results": {"notes": ["The gap of these bands, 1.99 eV, is well under HSE06's, 3.36, so their edges may be other states than the real ones, or have other shapes.", "The magnetic cell is twice as large as the crystal's primitive cell. That folds the bands, so the next band can be the same one, brought from another wavevector.", "The remaining notes are on the crystal's structure and ground state.", "Without a U, the gap in r²SCAN of a compound with moments on an open d shell can be several times too narrow."], "on_the_method": {"known_error": "We have no test on magnets or on bands as narrow as its electrons' and holes', whose masses depend strongly on the functional, and whose real carriers often hop as small polarons."}}, "run_times": {"this_property": ["r²SCAN single point with band energies, 5 runs (30 atoms, 100 k-points, spin-polarised): from 69 s (bands at 40 k-points) to 3.8 min (bands at 320 k-points) on 16 vCPUs, summing to 13 min.", "BoltzTraP2, band interpolation and Boltzmann transport (30 atoms, 12 bands, 534 irreducible k-points): 4 s on 4 vCPUs (AMD EPYC).", "Together these used 3.6 vCPU-hours."]}}